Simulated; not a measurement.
{"series": "The I1 stacking fault on (0 0 0 1) in wurtzite BeO, by normal strain", "what_changes": "the normal strain", "about": "These values are gathered from the members' own records, and the series may have further members that aren't given here. A pair of members is compared in the methods that have both. The methods disagree on it if two put it in opposite orders, each by more than any stated margin, and it's otherwise too close to tell if one is within that margin. Signs are counted likewise. A percentage is null where the mean size is within the margin. Agreement between methods doesn't show that they're right.", "quantities": [{"quantity": "the fault's energy, in mJ/m²", "methods_and_checks": [{"for": ["−3% of normal strain", "+3% of normal strain"], "about": "r²SCAN relaxed a member in the DFT code, with plane waves and PAW, and any other functional is a single point on that structure, scaled to its own volume but for HSE06 and TASK. The strain lies along the normal, with the plane's lattice held. Every functional's energy is at r²SCAN's constant normal stress, and counts the work done against that, which is most of the strain's effect, so their agreement on it says little. Against measured intrinsic, I2 and single Shockley faults in 20 semiconductors, the median error was 10% (6 mJ/m²) in r²SCAN, 11% in HSE06, 18% in PBEsol and 29% in LDA. r²SCAN missed by a factor of 1.7 to 4.6 in ZnO, where it was low, and in GaN, InN, BeO, ZnS and ZnSe, where it was high. Other stackings' energies weren't checked. The effect of strain or of carriers hasn't been checked against measurements."}, {"for": ["none"], "about": "r²SCAN relaxed a member in the DFT code, with plane waves and PAW, and any other functional is a single point on that structure, scaled to its own volume but for HSE06 and TASK. Against measured intrinsic, I2 and single Shockley faults in 20 semiconductors, the median error was 10% (6 mJ/m²) in r²SCAN, 11% in HSE06, 18% in PBEsol and 29% in LDA. r²SCAN missed by a factor of 1.7 to 4.6 in ZnO, where it was low, and in GaN, InN, BeO, ZnS and ZnSe, where it was high. Other stackings' energies weren't checked."}], "members": [{"member": "−3% of normal strain", "r2SCAN": 48.1, "HSE06": 55.9, "PBEsol": 45.4, "LDA": 41.3}, {"member": "none", "r2SCAN": 36.5, "HSE06": 42.4, "PBEsol": 33.6, "LDA": 31.0}, {"member": "+3% of normal strain", "r2SCAN": 30.6, "HSE06": 35.7, "PBEsol": 27.8, "LDA": 26.4}], "agreement": {"margin": 2.0, "all methods": {"on_each_member's_sign": {"agree": 3, "disagree": 0}, "on_each_pair's_order": {"agree": 3, "disagree": 0}}, "HSE06 against r2SCAN": {"on_each_member's_sign": {"agree": 3, "disagree": 0}, "on_each_pair's_order": {"agree": 3, "disagree": 0}, "mean_difference": 6.27, "mean_absolute_difference_as_percent_of_the_mean_size": 16.3, "mean_absolute_difference_in_changes_between_members_as_percent_of_their_mean_size": 15.4}, "PBEsol against r2SCAN": {"on_each_member's_sign": {"agree": 3, "disagree": 0}, "on_each_pair's_order": {"agree": 3, "disagree": 0}, "mean_difference": -2.8, "mean_absolute_difference_as_percent_of_the_mean_size": 7.3, "mean_absolute_difference_in_changes_between_members_as_percent_of_their_mean_size": 1.1}, "LDA against r2SCAN": {"on_each_member's_sign": {"agree": 3, "disagree": 0}, "on_each_pair's_order": {"agree": 3, "disagree": 0}, "mean_difference": -5.5, "mean_absolute_difference_as_percent_of_the_mean_size": 14.3, "mean_absolute_difference_in_changes_between_members_as_percent_of_their_mean_size": 14.9}}}, {"quantity": "the narrowing of the gap in the repeated cell, in eV", "methods_and_checks": [{"for": ["−3% of normal strain", "+3% of normal strain"], "about": "Repeating the fault confines an edge that it doesn't bind, which lessens a narrowing or makes it negative. A lone fault has no such part. r²SCAN relaxed a member in the DFT code, with plane waves and PAW, and any other functional is a single point on that structure, scaled to its own volume but for HSE06 and TASK. Against 12 measured falls of an exciton's energy at stacking faults, HSE06's narrowing had a median error of 23% (0.03 eV). It was within 15% for six of seven faults in 4H-SiC and 78% too large for the (4,1) fault, and 31 to 52% too small in GaN, ZnO and GaAs. Other boundaries' levels weren't checked. Cells half as long again moved five narrowings by 0.02 eV (14%) on average, and more than doubled 3C-SiC's, which is polar. The effect of strain or of carriers hasn't been checked against measurements."}, {"for": ["none"], "about": "Repeating the fault confines an edge that it doesn't bind, which lessens a narrowing or makes it negative. A lone fault has no such part. r²SCAN relaxed a member in the DFT code, with plane waves and PAW, and any other functional is a single point on that structure, scaled to its own volume but for HSE06 and TASK. Against 12 measured falls of an exciton's energy at stacking faults, HSE06's narrowing had a median error of 23% (0.03 eV). It was within 15% for six of seven faults in 4H-SiC and 78% too large for the (4,1) fault, and 31 to 52% too small in GaN, ZnO and GaAs. Other boundaries' levels weren't checked. Cells half as long again moved five narrowings by 0.02 eV (14%) on average, and more than doubled 3C-SiC's, which is polar."}], "members": [{"member": "−3% of normal strain", "HSE06": 0.035, "r2SCAN": 0.035, "TASK": 0.043}, {"member": "none", "HSE06": 0.019, "r2SCAN": 0.019, "TASK": 0.025}, {"member": "+3% of normal strain", "HSE06": 0.024, "r2SCAN": 0.024, "TASK": 0.031}], "agreement": {"margin": 0.01, "all methods": {"on_each_member's_sign": {"agree": 3, "disagree": 0}, "on_each_pair's_order": {"agree": 2, "disagree": 0, "too_close_to_tell": 1}}, "r2SCAN against HSE06": {"on_each_member's_sign": {"agree": 3, "disagree": 0}, "on_each_pair's_order": {"agree": 2, "disagree": 0, "too_close_to_tell": 1}, "mean_difference": 0.0, "mean_absolute_difference_as_percent_of_the_mean_size": 0.0, "mean_absolute_difference_in_changes_between_members_as_percent_of_their_mean_size": 0.0}, "TASK against HSE06": {"on_each_member's_sign": {"agree": 3, "disagree": 0}, "on_each_pair's_order": {"agree": 2, "disagree": 0, "too_close_to_tell": 1}, "mean_difference": 0.007, "mean_absolute_difference_as_percent_of_the_mean_size": 26.9, "mean_absolute_difference_in_changes_between_members_as_percent_of_their_mean_size": 12.5}}}]}